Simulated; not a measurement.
{"formula": "BaAg2SnSe3S", "space_group": "P1", "property": "Pockels effect", "method": {"name": "r²SCAN perturbation theory for χ⁽²⁾, the Raman tensors and the Born charges, and r²SCAN+rVV10 finite displacements for the vibrations at Γ, in a clamped cell at 0 K and at low optical frequency", "program": "The DFT code, with our own scripts for combining those by Veithen, Gonze and Ghosez's formula", "known_error": "In our tests on three crystals whose gaps in r²SCAN are under 1.5 eV, CdSe's r was 0.9 times the measured one, GaAs's 1.4 times, and CuCl's had the wrong sign."}, "notes": ["r is in Voigt's notation, with x along a and y in the plane of a and b. Symmetry gives the entries that aren't listed, and all change sign in the inverted crystal.", "Each largest value is over all polarisations of the light and directions of the field. The field's sense, which isn't given, is the one that makes r positive, and its parts' signs follow that.", "A field E changes the refractive index n by −n³rE/2.", "The electrons' and the ions' parts are given for the six largest entries only.", "Where a cation has a lone pair, as Pb, Bi and Sn can, r²SCAN can greatly overstate the polar distortion, as it did in PbTiO₃ and Sn₂P₂S₆.", "The values leave out spin–orbit coupling.", "The remaining notes are on the crystal's structure and ground state.", "r²SCAN+rVV10 puts Cu's and Ag's filled d levels too high, so such a compound's gap is typically 0.6 to 1.1 eV too narrow, and can close."], "values": {"largest_r_pm_per_V": 7.2, "largest_n3r_pm_per_V": 128, "largest_n3r_over_the_permittivity_along_the_field_pm_per_V": 9.72, "of_the_largest_r": {"light_polarised": "at θ = 40° from z and φ = 40° from x", "field": "at θ = 18° from z and φ = 45° from x", "electrons_part_pm_per_V": 1.89, "ions_part_pm_per_V": 5.31, "clamped_permittivity_along_the_field": 13.7, "vibrations_that_give_most": [{"frequency_cm-1": 51, "part_pm_per_V": 1.44, "kinetic_energy": "56% on Ag, 21% on Se and 15% on Ba"}, {"frequency_cm-1": 36, "part_pm_per_V": 1.34, "kinetic_energy": "54% on Ag, 26% on Ba and 18% on Se"}, {"frequency_cm-1": 46, "part_pm_per_V": 1.01, "kinetic_energy": "52% on Ag, 24% on Ba and 15% on Se"}]}, "of_the_largest_n3r_over_the_permittivity": {"light_polarised": "at θ = 33° from z and φ = 40° from x", "field": "at θ = 34° from z and φ = 65° from x", "refractive_index": 2.629, "r_pm_per_V": 6.75, "electrons_part_pm_per_V": 1.94, "ions_part_pm_per_V": 4.81, "clamped_permittivity_along_the_field": 12.6, "vibrations_that_give_most": [{"frequency_cm-1": 51, "part_pm_per_V": 1.18, "kinetic_energy": "56% on Ag, 21% on Se and 15% on Ba"}, {"frequency_cm-1": 36, "part_pm_per_V": 1.14, "kinetic_energy": "54% on Ag, 26% on Ba and 18% on Se"}]}, "r_pm_per_V": {"r43": 4.67, "r11": -4.02, "r53": 3.6, "r22": -2.53, "r32": 2.4, "r23": -2.16, "r31": 2.08, "r21": 2.04, "r62": 1.63, "r33": 1.63, "r13": 1.58, "r12": 0.87, "r51": 0.72, "r63": 0.53, "r42": -0.53, "r41": 0.41, "r61": 0.35, "r52": 0.01}, "electrons_parts_pm_per_V": {"r43": 1.49, "r11": -1.65, "r53": 0.54, "r22": -0.88, "r32": 1.32, "r23": -0.55}, "ions_parts_pm_per_V": {"r43": 3.18, "r11": -2.37, "r53": 3.06, "r22": -1.65, "r32": 1.09, "r23": -1.61}, "refractive_indices_for_light_polarised": {"at θ = 89° from z and φ = −128° from x": 2.471, "at θ = 49° from z and φ = −37° from x": 2.649, "at θ = 41° from z and φ = 141° from x": 2.757}}, "structure": {"cell": {"a": 6.548, "b": 6.554, "c": 6.588, "alpha": 114.93, "beta": 111.56, "gamma": 101.66}, "sites": [["Ag", "1a", 0, 0, 0], ["Ag", "1a", 0.3433, 0.345, 0.9649], ["Ba", "1a", 0.679, 0.1716, 0.4743], ["Sn", "1a", 0.172, 0.6846, 0.4747], ["Se", "1a", 0.2008, 0.7072, 0.8784], ["Se", "1a", 0.5437, 0.6413, 0.4636], ["Se", "1a", 0.8009, 0.3023, 0.0711], ["S", "1a", 0.156, 0.0539, 0.4882]], "relaxed_in": "r²SCAN+rVV10", "starting_structure": "a calculated one from the Open Quantum Materials Database"}, "ground_state": {"method": "r²SCAN+rVV10", "program": "dft", "energy_above_hull_meV_per_atom": 4, "magnetic_order": "none"}, "notes_on_the_results": {"notes": ["The electrons' response keeps r²SCAN's own gap, which is about 0.5 eV on its k-mesh, though a mesh can miss the band edges. The cell is clamped, as above its acoustic resonances, so the part that a piezoelectric strain adds is left out.", "The product n³r is largest for about the same light and field as r."]}, "run_times": {"this_property": ["r²SCAN DFPT Raman tensors and χ⁽²⁾ with their ground state (8 atoms, 4×4×4 k-mesh, 7×7×7 k-mesh for the density and further k-points of its own for the field's response): 24 min on 16 vCPUs (AMD EPYC).", "r²SCAN+rVV10 finite-difference Γ-point phonons with their ground state (8 atoms, 6×6×6 k-mesh): 6.7 min on 16 vCPUs (AMD EPYC).", "r²SCAN DFPT permittivity and Born charges with their ground state (8 atoms, 6×6×6 k-mesh, further k-points of its own for the field's response): 2.2 min on 16 vCPUs (AMD EPYC).", "Together these used 8.8 vCPU-hours."]}}